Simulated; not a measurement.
{"formula": "Nb2RhGa", "space_group": "Pmmm", "property": "orbital make-up of the electronic states", "method": {"name": "r²SCAN, with Löwdin's projections of the states", "program": "our DFT code", "known_error": "In our tests on 61 crystals, our DFT code and VASP agreed within 0.05 eV on a centre and 1 point on a share nine times in ten, but another choice of orbitals often changes a share by 10 to 60% of itself, and typically moves a centre by 0.1 eV, or by 0.3 for an early metal's d and 0.7 for a metal's p."}, "notes": ["Our DFT code projects the states on free atoms' orbitals, made orthogonal by Löwdin's method, and our own script averages over energy, so counts and shares are approximate.", "A shell's centre is the mean energy of the middle 80% of its filled states, over all its element's atoms, and its marks are the means around their 10% and 90% points. Its count includes its share of the bonds, so a formally empty shell has one too.", "Energies are from the Fermi level, and states are counted down to −12 eV, or −17 for Nb 4d, Ga 4s and Ga 4p. A shell may have gaps between its marks, so its centre is a mean and needn't be a level. Weight in a distant band can pull a mark far out, and the centre too.", "Densities of states are of both spins, and are converged to about 5%, except beside narrow peaks and in dips. Those at the Fermi level are averaged over about 0.1 eV, so beside a steep edge they take in its tail.", "The rest of the states lies in shells that aren't named, such as most elements' outer s, or in no orbital, as between the atoms. Most metals' empty p shells aren't projected on, so their neighbours' counts and shares take in part of that weight."], "structure": {"cell": {"a": 2.845, "b": 4.079, "c": 5.464}, "sites": [["Nb", "2q", 0, 0, 0.2464], ["Rh", "1f", 0.5, 0.5, 0], ["Ga", "1h", 0.5, 0.5, 0.5]], "relaxed_in": "r²SCAN", "starting_structure": "a calculated one from the Alexandria database"}, "values": {"filled_shells": {"Nb 4d": {"electrons_per_atom": 4.2, "centre_eV": -2.41, "lower_mark_eV": -5.1, "upper_mark_eV": -0.6}, "Rh 4d": {"electrons_per_atom": 8.2, "centre_eV": -3.13, "lower_mark_eV": -4.6, "upper_mark_eV": -1.4}, "Ga 4s": {"electrons_per_atom": 1.0, "centre_eV": -7.37, "lower_mark_eV": -9.1, "upper_mark_eV": -3.3}, "Ga 4p": {"electrons_per_atom": 2.3, "centre_eV": -3.32, "lower_mark_eV": -6.5, "upper_mark_eV": -1.0}}, "states_at_the_fermi_level_per_eV_per_atom": 0.56, "mean_states_per_eV_per_atom_in_ranges_from_the_fermi_level": {"−1.5 to 0 eV": 0.76, "−0.3 to 0 eV": 0.51, "0 to 0.3 eV": 0.66, "0 to 1.5 eV": 0.61}, "shares_at_the_fermi_level_percent": {"Nb 4d": 66, "Rh 4d": 16, "Ga 4p": 8, "Ga 4s": 2, "the rest": 8}, "states_at_the_fermi_level_per_eV_per_atom_of_its_element": {"Nb 4d": 0.73, "Rh 4d": 0.36, "Ga 4s": 0.052, "Ga 4p": 0.18}}, "ground_state": {"method": "r²SCAN", "program": "our DFT code", "energy_above_hull_meV_per_atom": 76, "magnetic_order": "none"}, "notes_on_the_results": {"notes": ["Within 1.5 eV of the Fermi level the density of states, per eV and atom and averaged over about 0.1 eV, is highest (1.01) at −1.15 eV. Within 1.5 eV of the Fermi level it is lowest (0.40) at +1.35 eV."]}, "run_times": {"this_property": ["Our DFT code, r²SCAN single point with density of states (4 atoms, 756 k-points, 4,416-point k-mesh for the density of states): 36 s on 4 vCPUs (AMD EPYC)."]}}